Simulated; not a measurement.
{"formula": "Ba2ZrF8", "space_group": "Pnma", "property": "lattice thermal conductivity", "of": {"temperature_K": 300}, "method": {"name": "the phonons' Boltzmann equation with three-phonon, four-phonon and isotope scattering, and wave-like tunnelling between branches, on forces from r²SCAN", "program": "The DFT code, phono3py 4.13 and FourPhonon 1.3, with our own scripts for the force constants", "known_error": "In our test of r²SCAN near 300 K on 7 crystals with such strongly damped phonons, it was typically a factor of 1.4 from the measured value, and mostly too low."}, "notes": ["The crystal is taken as perfectly ordered, and any mixing of its elements on one kind of site, as in a solid solution, would usually lower the conductivity, and greatly if their masses differ widely.", "The conductivity is a mean over directions, for the perfect lattice as it is at 0 K, whether or not that survives to this temperature.", "The force constants were fitted to the forces in 36 randomly displaced supercells, with Born charges found by perturbation theory with r²SCAN.", "The strongest bonds set the cubic forces' share, which says little of a loosely held atom.", "The carriers' medians are weighted by the heat that each mode carries, and that of the free path needn't be the product of the other two. These medians follow whichever modes still carry the heat, so more scattering can raise them.", "Branches are counted from the lowest at each wavevector.", "The phonons' mesh has 105 wavevectors, and a listed mode's share of the heat is that of all its equivalent wavevectors together. The modes nearest Γ also stand for the longer waves that the mesh misses, so their shares, and those of the lowest frequencies, depend on the mesh.", "Tunnelling between branches is in the conductivity, and is left out of the shares of the heat and of the medians.", "The grains' walls are taken to scatter every phonon. The values by axis within one grain have the bulk crystal's tunnelling.", "An element's sites are numbered in the order in which the structure lists them.", "Wavevectors q are in the reciprocal axes of the conventional cell.", "The remaining notes are on the crystal's structure and ground state.", "The gap of a halide in r²SCAN is typically 25 to 35% too narrow, by our tests."], "caution": "Some of these results are doubtful; see the notes after them.", "values": {"conductivity_W_per_m_K": 1.2, "conductivity_by_axis_W_per_m_K": {"a": 0.88, "b": 1.4, "c": 1.3}, "isotopically_pure_conductivity_W_per_m_K": 1.2, "conductivity_in_100_nm_grains_W_per_m_K": 1.1, "conductivity_by_axis_within_one_100_nm_grain_W_per_m_K": {"a": 0.79, "b": 1.3, "c": 1.2}, "frequency_below_which_heat_is_carried_in_100_nm_grains_cm-1": {"50%": 46, "90%": 277}, "percent_of_heat_by_the_lowest_three_branches_in_100_nm_grains": 50, "lattice_thermal_diffusivity_mm2_per_s": 0.48, "isochoric_heat_capacity_MJ_per_m3_K": 2.45, "heat_carriers": {"median_free_path_nm": 10, "median_speed_km_per_s": 2.1, "median_lifetime_ps": 4.1, "percent_of_heat_capacity_that_carries_half_the_heat": 0.64}, "frequency_below_which_heat_is_carried_cm-1": {"50%": 45, "90%": 219}, "percent_of_heat_by_frequency_cm-1": {"0 to 50": 58, "50 to 100": 23, "100 to 150": 6, "150 to 200": 2, "200 to 250": 1, "250 to 300": 1, "300 to 350": 2, "350 to 400": 1, "400 to 450": 3, "over 450": 3}, "percent_of_heat_by_branch": {"1": 22, "2": 20, "3": 12, "4": 4, "5": 15, "6": 1, "7 to 132": 27}, "modes_that_carry_the_most_heat": [{"branch": 5, "at": "q = (0, 0, 1/3)", "equivalent_wavevectors": 2, "frequency_cm-1": 46, "speed_km_per_s": 4.4, "lifetime_ps": 7.5, "percent_of_heat": 5.3}, {"branch": 5, "at": "q = (1/5, 0, 1/3)", "equivalent_wavevectors": 4, "frequency_cm-1": 50, "speed_km_per_s": 4.1, "lifetime_ps": 4.7, "percent_of_heat": 4.3}, {"branch": 3, "at": "q = (0, 1/7, 0)", "equivalent_wavevectors": 2, "frequency_cm-1": 35, "speed_km_per_s": 4.0, "lifetime_ps": 6.0, "percent_of_heat": 2.9}, {"branch": 3, "at": "q = (1/5, 0, 0)", "equivalent_wavevectors": 2, "frequency_cm-1": 24, "speed_km_per_s": 3.4, "lifetime_ps": 11, "percent_of_heat": 2.9}, {"branch": 1, "at": "q = (1/5, 0, 0)", "equivalent_wavevectors": 2, "frequency_cm-1": 15, "speed_km_per_s": 2.1, "lifetime_ps": 28, "percent_of_heat": 2.7}, {"branch": 1, "at": "q = (0, 0, 1/3)", "equivalent_wavevectors": 2, "frequency_cm-1": 19, "speed_km_per_s": 2.1, "lifetime_ps": 17, "percent_of_heat": 2.6}, {"branch": 2, "at": "q = (0, 1/7, 0)", "equivalent_wavevectors": 2, "frequency_cm-1": 21, "speed_km_per_s": 2.5, "lifetime_ps": 13, "percent_of_heat": 2.5}, {"branch": 1, "at": "q = (1/5, 1/7, 1/3)", "equivalent_wavevectors": 8, "frequency_cm-1": 30, "speed_km_per_s": 2.0, "lifetime_ps": 6.7, "percent_of_heat": 2.5}], "heat_capacity_weighted_anharmonic_linewidth_percent_of_frequency": 5.5, "cubic_forces_at_classical_thermal_displacements_percent_of_harmonic": 17, "four_phonon_percent_of_heat_carrying_phonons_scattering": 12, "tunnelling_percent_of_conductivity": 36}, "structure": {"cell": {"a": 9.696, "b": 5.609, "c": 11.921}, "sites": [["Ba", "4c", 0.0547, 0.25, 0.1604], ["Ba", "4c", 0.1389, 0.25, 0.5585], ["Zr", "4c", 0.2574, 0.25, 0.8586], ["F", "4c", 0.3524, 0.25, 0.0254], ["F", "4c", 0.3649, 0.25, 0.692], ["F", "8d", 0.0923, 0.0115, 0.363], ["F", "8d", 0.1428, 0.0153, 0.9621], ["F", "8d", 0.1575, 0.0103, 0.7539]], "relaxed_in": "r²SCAN", "starting_structure": "a calculated one from the Materials Project"}, "ground_state": {"method": "r²SCAN", "program": "dft", "energy_above_hull_meV_per_atom": 0, "magnetic_order": "none"}, "notes_on_the_results": {"notes": ["The conductivity would be 10% higher without four-phonon scattering, and unchanged in the relaxation-time approximation.", "Our own correction for the longest sound waves, which phono3py's mesh samples poorly, gives 12% of the conductivity.", "Tunnelling isn't calculated again for the mean values without four-phonon scattering, with one isotope of each element and in grains, but is held at 0.42 W/(m K).", "By the fitted force constants, the lowest optical mode at Γ is 52 cm⁻¹, with 53% of its kinetic energy on Ba (41% on Ba1 and 12% on Ba2), 26% on F and 21% on Zr; and the lowest mode of the waves that double the cell, at q = (0, 0, 1/2), is 29 cm⁻¹, moving the atoms mostly along a, with 56% of its kinetic energy on Ba (29% on Ba1 and 26% on Ba2), 27% on F and 17% on Zr. Under 40 cm⁻¹ the fit can be off by tens of cm⁻¹, and can hide a weak instability.", "At 300 K its phonons are strongly damped. Heat then also shifts their frequencies, which is left out, and can change the value by a third or more.", "A separate calculation of its harmonic spectrum, by frozen waves, found no imaginary mode at its own wavevectors."]}, "run_times": {"this_property": ["Drawing of randomly displaced supercells: 3 s on 4 vCPUs (AMD EPYC).", "r²SCAN single point, 40 runs: from 11 s (132 atoms, 2 k-points) to 81 s (220 atoms, 4 k-points) on 16 vCPUs (AMD EPYC), summing to 22 min.", "r²SCAN DFPT permittivity and Born charges with their ground state (44 atoms, 16 k-points, further k-points of its own for the field's response): 42 s on 16 vCPUs (AMD EPYC).", "phono3py and FourPhonon, phonon Boltzmann transport with three-phonon scattering and randomly sampled four-phonon processes, after a fit of force constants to given forces (44 atoms, 105 three-phonon q-points): 9.3 min on 16 vCPUs (AMD EPYC).", "Together these used 8.4 vCPU-hours."]}}